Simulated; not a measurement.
{"formula": "SnV2O7", "space_group": "Pa-3", "property": "electronic permittivity and Born charges", "method": {"name": "HSE06 perturbation theory, with the ions held, on the structure from r²SCAN", "program": "dft", "known_error": "In our tests of HSE06 on 19 crystals without moments, the electronic permittivity was typically 2% from the measured one, and at worst 35% too low."}, "notes": ["The indices and the reflectance, at normal incidence, hold well below the gap and above the vibrations, and the polarisability is by Clausius and Mossotti's relation.", "Tensors have x along a and y in the plane of a and b, and a Born tensor is that of the atom at its site's listed position, with a row for each direction of the field. An element's sites are numbered in the structure's order.", "The structure's stability wasn't tested in HSE06.", "The values leave out spin–orbit coupling.", "The remaining notes are on the crystal's structure and ground state.", "In our tests on thirteen oxides of pentavalent V, the gap in r²SCAN was from 13% narrower than the measured one to 30% wider, and more often wider."], "values": {"electronic_permittivity": 3.3, "refractive_index": 1.82, "principal_refractive_indices": [1.817, 1.817, 1.817], "birefringence": 0.0, "reflectance_below_the_gap": 0.084, "electronic_polarisability_Å3_per_formula_unit": 17.5, "electronic_permittivity_tensor": [[3.3, 0, 0], [0, 3.3, 0], [0, 0, 3.3]], "born_charges_e": [{"site": "Sn", "mean": 6.09, "tensor": [[6.09, 0.66, -0.73], [-0.73, 6.09, 0.66], [0.66, -0.73, 6.09]]}, {"site": "V", "mean": 4.45, "tensor": [[4.45, 0.31, 0], [0, 4.45, 0.31], [0.31, 0, 4.45]]}, {"site": "O1", "mean": -2.28, "tensor": [[-2.28, -1.81, -1.84], [-1.84, -2.28, -1.81], [-1.81, -1.84, -2.28]]}, {"site": "O2", "mean": -2.12, "tensor": [[-1.15, -0.72, 0.29], [-1.0, -4.2, 0.7], [0.18, 0.53, -1.01]]}]}, "structure": {"cell": {"a": 8.77}, "sites": [["Sn", "4a", 0, 0, 0], ["V", "8c", 0.3839, 0.3839, 0.3839], ["O", "4b", 0.5, 0.5, 0.5], ["O", "24d", 0.0616, 0.7011, 0.4033]], "relaxed_in": "r²SCAN", "starting_structure": "a calculated one from the Materials Project"}, "ground_state": {"method": "r²SCAN", "program": "dft", "energy_above_hull_meV_per_atom": 0, "magnetic_order": "none"}, "run_times": {"this_property": ["HSE06 single point (40 atoms, 4 k-points): 14 s on 16 vCPUs (AMD EPYC).", "HSE06 DFPT permittivity and Born charges with their ground state (40 atoms, 4 k-points, further k-points of its own for the field's response): 89 s on 16 vCPUs (AMD EPYC).", "Together these used 27 vCPU-minutes."]}}